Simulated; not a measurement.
{"formula": "Fe5Sn(PO4)6", "space_group": "R3", "property": "band gap", "method": {"name": "HSE06, without phonons or spin–orbit coupling, but for the values that name the coupling", "program": "dft", "known_error": "In our tests on 44 magnetic insulators of 3d metals, HSE06 missed the measured gap, mostly an edge of absorption, by 0.7 eV on average, and was usually too wide."}, "notes": ["That is with the moments along c, and is only an estimate, since a magnet's band edges may be other states in the two methods.", "Coordinates of k are in the reciprocal axes of the conventional cell.", "The remaining notes are on the crystal's structure and ground state.", "r²SCAN+U can choose the wrong magnetic order, or give one to a crystal that really has none."], "structure": {"cell": {"a": 8.611, "c": 20.497}, "sites": [["Fe", "3a", 0, 0, 0], ["Fe", "3a", 0, 0, 0.1395], ["Fe", "3a", 0, 0, 0.3479], ["Fe", "3a", 0, 0, 0.4948], ["Fe", "3a", 0, 0, 0.6421], ["Sn", "3a", 0, 0, 0.8535], ["P", "9b", 0.0055, 0.7081, 0.2438], ["P", "9b", 0.0365, 0.366, 0.4128], ["O", "9b", 0.0026, 0.2053, 0.809], ["O", "9b", 0.0104, 0.8273, 0.9212], ["O", "9b", 0.0157, 0.1768, 0.4225], ["O", "9b", 0.0152, 0.8106, 0.3051], ["O", "9b", 0.1391, 0.6746, 0.8494], ["O", "9b", 0.1453, 0.4647, 0.3534], ["O", "9b", 0.1608, 0.4843, 0.7377], ["O", "9b", 0.172, 0.6836, 0.2342]], "relaxed_in": "r²SCAN+U (U = 2.5 eV on Fe)", "starting_structure": "a calculated one from the Materials Project"}, "values": {"band_gap_eV": 1.28, "gap_type": "direct", "valence_top_at": "Γ", "conduction_bottom_at": "Γ", "least_direct_gap_eV": 1.28, "band_gap_with_spin_orbit_eV": 1.23, "sizes_of_the_largest_moments_within_atomic_spheres_μB": {"Fe": 4.17}}, "ground_state": {"method": "r²SCAN+U", "program": "dft", "energy_above_hull_meV_per_atom": 30, "band_gap_eV": 0.79, "band_gap_with_spin_orbit_eV": 0.74, "magnetic_order": "ferrimagnetic"}, "notes_on_the_results": {"notes": ["Both edges belong to the minority spin.", "The valence bands are as high at the zone-boundary point k = (0.5, 0, 0.5), to within 0.01 eV.", "The gap with spin–orbit coupling is HSE06's, less the 0.05 eV that the coupling takes from the gap in r²SCAN+U on this structure."]}, "run_times": {"this_property": ["HSE06 single point with band energies, 2 runs (36 atoms, 3×3×3 k-mesh, bands at 10 k-points, spin-polarised): 3.3 to 3.8 min each on 32 vCPUs (AMD EPYC).", "PBEsol+U single point, 2 runs (36 atoms, 8 k-points, spin-polarised): 32 to 46 s each on 4 vCPUs (AMD EPYC).", "PBEsol+U search for the lowest filling of the orbitals (36 atoms, 8 k-points, spin-polarised, light settings): 2.6 min on 4 vCPUs (AMD EPYC).", "Together these used 4.0 vCPU-hours."]}}